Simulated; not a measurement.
{"material": "amorphous SiO₂/largely crystalline HfO₂ with an oxide layer of 75% Ti and 25% Te", "family": "dipole layers between amorphous silica and largely crystalline hafnia", "design": {"dopant": "Ti", "codopant": "Te", "share": 25}, "added_cations_1e14_per_cm2": {"Te": 1.81, "Ti": 5.44}, "method": "Learned potentials made this structure. NEP89 quenched the two films, and PET-MAD relaxed them, and then, with every mass set to 25 u, melted the middle of the stack at 5000 K, held it at 3200 K for 4.5 ps, cooled it to 1400 K in 9 ps and then to 100 K, and relaxed it. r²SCAN at 500 eV (PAW, Γ point, dipole correction) then relaxed it for up to 12 steps, towards 0.12 eV/Å. Atoms tagged 0 stayed where the potentials put them, and those tagged 2 moved as one body. The undoped stacks' and crystalline oxides' values were calculated beforehand in the DFT code, with the same PAW files. A threshold shift is the vacuum step of a blank, which is the same stack with a layer of HfO₂, less this stack's.", "check_against_measurements": "This method missed its check: for six elements, differences between mean shifts were 0.32 V off, where 0.25 was allowed and predicting no change gives 0.44. That supports a large change's direction, and not its size. The other quantities are unchecked. No measured shift was compared for Te. Measured with Ti alone, in other stacks: about +0.25 V for 1 nm of its oxide (Maeng et al., Applied Physics Letters 96, 082905, 2010).", "limits": "There is no silicon channel, gate metal or fixed charge, and the layer was put at the interface by hand. The potentials have no explicit long-range electrostatics. PET-MAD's energies favour large dipoles more than r²SCAN's do, so it probably exaggerates differences between layers. The slab's free faces can set its gap. The melt's height is fixed by an assumed volume for each oxide, which the added thickness mostly repeats.", "note": "This is one small glass. Its step scatters from glass to glass by 0.6 to 1.2 V, depending on the layer, so only the mean of many is a prediction. A state's shares are as the DFT code divides it among the atoms, and another division would give other shares.", "zero_of_the_shifts": "The blank only adds HfO₂ to HfO₂, which should shift nothing, yet its vacuum step lies 0.26 ± 0.05 V from that of the stack with no layer, for an unknown cause. So the zero of these shifts is unsure by about that much, and those from the blank were mostly more negative than the measured ones.", "threshold_shift_of_all_cells_V": {"mean": -0.373, "standard_error": 0.063, "cells": 126, "mean_from_the_stack_with_no_layer": -0.104}, "r2SCAN": {"vacuum_step_hafnia_less_silica_eV": -0.956, "slab_gap_eV": 2.551, "highest_filled_state_shares": {"O": 0.95, "Si": 0.0, "Hf": 0.05, "Ti": 0.0, "Te": 0.0}, "lowest_empty_state_shares": {"O": 0.22, "Si": 0.0, "Hf": 0.01, "Ti": 0.74, "Te": 0.02}, "threshold_shift_V": -0.544, "largest_force_left_eV_per_angstrom": 0.101, "dopants": {"Te": {"effective_coordination_number": 3.27, "oxygen_bond_angstrom": 1.91, "share_of_its_oxygens_on_Si": 0.57, "share_of_its_oxygens_on_Hf": 0.0}, "Ti": {"effective_coordination_number": 4.47, "oxygen_bond_angstrom": 1.867, "share_of_its_oxygens_on_Si": 0.24, "share_of_its_oxygens_on_Hf": 0.38}}, "Si_O_Si_bridges": 43, "oxygens_on_one_Si": 10, "O_O_bonds": 0}, "structure_from_the_learned_potentials": {"cell_angstrom": [10.5, 10.5, 29.0], "elements": "O Si O O O O Si O O O Si O O O Si O O Si O Si O Si O O O Si O Si Si O Si Si O O O O Si O O O O O Si O O O O O Si Si Si Si O O O O O O O O Si O O Si Si Si O O Si O Si O O Hf O Hf Hf Hf Hf O Hf O Hf Hf O O Hf O Hf O Hf O Hf O O Hf O O O Hf O Hf O O O O O O O O O O Hf O O O O O O O O O O O Hf Hf Hf O Hf O O Hf O O O O Hf O Hf O Hf O O O Ti O Ti Ti Ti O O O O O O O O O O Te O O Te Ti Ti O O O", "tags": "010100001001101001000101011101000010001111011110110101011011111010010011112211221221121212112222111112212221122121222111122212211112121112222121111111111111111111111111", "positions_angstrom": [[2.121, 7.28, 5.072], [6.369, 8.562, 9.798], [10.264, 1.556, 7.807], [1.672, 2.252, 15.227], [2.691, 8.242, 7.562], [8.355, 8.876, 6.627], [4.831, 10.38, 5.956], [0.05, 10.174, 5.846], [5.816, 9.129, 14.841], [6.27, 8.581, 8.195], [0.687, 0.964, 6.584], [3.458, 7.289, 11.532], [1.574, 2.652, 9.622], [10.127, 7.461, 5.443], [2.006, 6.682, 11.094], [0.096, 8.623, 7.859], [5.405, 4.219, 6.222], [6.078, 5.538, 9.85], [1.073, 3.748, 7.412], [0.381, 2.865, 8.566], [3.674, 9.359, 5.378], [1.16, 10.19, 11.845], [3.021, 3.514, 5.549], [9.436, 5.849, 13.598], [0.8, 4.905, 5.088], [8.768, 0.967, 13.856], [1.123, 9.782, 13.405], [4.858, 10.233, 14.15], [0.868, 6.426, 5.656], [8.254, 3.36, 11.794], [1.425, 3.586, 5.837], [3.498, 0.993, 8.178], [4.831, 1.484, 5.482], [4.603, 10.494, 7.548], [7.645, 9.425, 10.34], [6.742, 6.724, 6.465], [9.913, 8.779, 6.397], [4.023, 2.496, 7.781], [3.425, 0.908, 9.772], [1.64, 1.24, 11.775], [8.877, 7.962, 12.122], [7.38, 4.629, 9.661], [6.857, 8.356, 6.709], [5.126, 4.909, 10.998], [2.376, 5.109, 10.987], [9.675, 3.513, 9.421], [6.517, 7.028, 10.297], [1.055, 6.288, 7.275], [3.717, 4.505, 11.673], [8.702, 4.225, 10.506], [1.317, 7.613, 8.165], [9.746, 6.6, 12.217], [0.813, 2.128, 5.434], [0.843, 6.957, 12.18], [2.126, 0.716, 7.326], [4.176, 9.506, 12.86], [3.575, 2.903, 11.448], [6.137, 9.443, 5.713], [8.262, 0.052, 12.617], [1.45, 7.203, 9.687], [3.794, 8.878, 11.448], [2.318, 9.416, 11.025], [3.719, 4.83, 13.246], [5.452, 5.758, 6.835], [8.756, 9.452, 11.521], [3.242, 7.932, 6.044], [4.287, 6.706, 6.229], [4.983, 9.148, 10.398], [4.372, 2.923, 6.238], [5.309, 5.519, 8.442], [2.553, 1.949, 10.658], [9.447, 5.6, 10.984], [4.224, 1.941, 19.908], [7.77, 5.376, 18.321], [2.562, 3.331, 21.907], [4.312, 4.746, 22.393], [4.526, 5.789, 18.632], [9.561, 2.957, 19.786], [4.312, 9.993, 22.406], [6.066, 5.858, 22.112], [6.084, 8.147, 16.569], [9.561, 3.328, 21.911], [0.812, 4.743, 22.393], [2.744, 8.296, 19.84], [2.412, 4.255, 18.113], [2.562, 0.606, 22.11], [9.708, 8.372, 19.902], [4.311, 8.619, 23.878], [0.854, 0.363, 18.455], [7.808, 3.37, 23.865], [4.196, 0.294, 18.554], [4.366, 3.177, 16.001], [9.563, 2.077, 23.495], [2.561, 8.579, 21.923], [4.308, 3.374, 23.863], [0.813, 9.991, 22.406], [9.516, 1.434, 18.244], [4.925, 9.198, 17.566], [7.816, 1.894, 20.045], [0.635, 5.695, 18.642], [7.78, 2.218, 14.106], [7.814, 4.743, 22.396], [0.811, 6.177, 23.923], [8.045, 9.622, 20.182], [4.312, 0.934, 23.923], [6.059, 3.333, 21.909], [6.059, 8.581, 21.923], [0.832, 4.443, 20.252], [7.821, 4.442, 20.2], [0.812, 0.933, 23.924], [0.815, 3.372, 23.863], [0.73, 10.195, 16.293], [2.562, 7.324, 23.502], [4.271, 4.444, 20.187], [7.817, 6.177, 23.926], [9.562, 0.6, 22.115], [6.064, 0.606, 22.112], [2.463, 9.62, 18.301], [9.622, 4.268, 18.252], [3.57, 0.031, 15.149], [9.86, 9.406, 18.174], [9.563, 5.856, 22.108], [9.56, 8.577, 21.921], [4.312, 6.178, 23.922], [6.041, 2.9, 19.811], [7.81, 9.991, 22.408], [6.062, 2.081, 23.493], [6.076, 1.173, 18.357], [2.563, 3.079, 19.815], [6.028, 4.21, 18.28], [0.757, 9.777, 20.255], [2.563, 2.082, 23.492], [4.112, 9.838, 20.265], [2.561, 5.858, 22.107], [0.96, 7.212, 19.938], [4.571, 6.226, 16.1], [7.877, 0.31, 18.63], [7.812, 0.932, 23.928], [9.564, 7.324, 23.502], [0.812, 8.619, 23.878], [6.064, 7.326, 23.504], [4.243, 7.068, 20.024], [7.807, 8.618, 23.879], [2.522, 4.778, 15.472], [2.44, 6.503, 16.209], [10.063, 3.989, 15.32], [2.693, 3.094, 16.547], [1.952, 9.733, 15.022], [4.517, 4.701, 14.916], [8.0, 5.763, 16.308], [10.25, 9.935, 11.083], [9.517, 7.848, 15.378], [9.23, 6.714, 18.875], [0.895, 1.914, 19.857], [10.202, 1.657, 13.519], [6.282, 6.784, 18.202], [0.594, 6.168, 16.612], [6.074, 4.129, 14.068], [2.334, 7.952, 15.199], [6.481, 2.704, 12.843], [8.808, 0.14, 15.199], [2.689, 6.779, 18.033], [0.623, 3.247, 13.998], [9.419, 9.329, 16.265], [9.529, 5.91, 15.43], [5.459, 1.158, 13.704], [7.649, 9.283, 17.123], [2.6, 1.668, 17.878]]}, "structure_after_r2SCAN": {"cell_angstrom": [10.5, 10.5, 29.0], "elements": "O Si O O O O Si O O O Si O O O Si O O Si O Si O Si O O O Si O Si Si O Si Si O O O O Si O O O O O Si O O O O O Si Si Si Si O O O O O O O O Si O O Si Si Si O O Si O Si O O Hf O Hf Hf Hf Hf O Hf O Hf Hf O O Hf O Hf O Hf O Hf O O Hf O O O Hf O Hf O O O O O O O O O O Hf O O O O O O O O O O O Hf Hf Hf O Hf O O Hf O O O O Hf O Hf O Hf O O O Ti O Ti Ti Ti O O O O O O O O O O Te O O Te Ti Ti O O O", "tags": "010100001001101001000101011101000010001111011110110101011011111010010011112211221221121212112222111112212221122121222111122212211112121112222121111111111111111111111111", "positions_angstrom": [[2.121, 7.28, 5.072], [6.419, 8.485, 9.801], [10.264, 1.556, 7.807], [1.746, 1.922, 15.277], [2.691, 8.242, 7.562], [8.355, 8.876, 6.627], [4.831, 10.38, 5.956], [0.05, 10.174, 5.846], [5.875, 8.84, 14.926], [6.27, 8.581, 8.195], [0.687, 0.964, 6.584], [3.485, 7.18, 11.474], [1.553, 2.58, 9.635], [10.127, 7.461, 5.443], [2.021, 6.59, 11.062], [0.096, 8.623, 7.859], [5.405, 4.219, 6.222], [6.075, 5.46, 9.853], [1.073, 3.748, 7.412], [0.381, 2.865, 8.566], [3.674, 9.359, 5.378], [1.225, 10.071, 11.902], [3.021, 3.514, 5.549], [9.523, 5.649, 13.634], [0.8, 4.905, 5.088], [8.824, 0.75, 13.925], [1.221, 9.606, 13.449], [4.937, 9.964, 14.237], [0.868, 6.426, 5.656], [8.246, 3.206, 11.801], [1.425, 3.586, 5.837], [3.498, 0.993, 8.178], [4.831, 1.484, 5.482], [4.603, 10.494, 7.548], [7.745, 9.268, 10.346], [6.742, 6.724, 6.465], [9.913, 8.779, 6.397], [4.023, 2.496, 7.781], [3.427, 0.867, 9.767], [1.656, 1.14, 11.804], [8.924, 7.83, 12.227], [7.357, 4.52, 9.681], [6.857, 8.356, 6.709], [5.12, 4.829, 10.99], [2.394, 5.021, 10.942], [9.68, 3.491, 9.433], [6.542, 6.945, 10.282], [1.055, 6.288, 7.275], [3.719, 4.425, 11.676], [8.675, 4.123, 10.539], [1.317, 7.613, 8.165], [9.781, 6.456, 12.271], [0.813, 2.128, 5.434], [0.874, 6.821, 12.175], [2.126, 0.716, 7.326], [4.257, 9.26, 12.934], [3.555, 2.824, 11.469], [6.137, 9.443, 5.713], [8.293, -0.104, 12.649], [1.437, 7.18, 9.686], [3.863, 8.758, 11.477], [2.407, 9.352, 11.069], [3.71, 4.732, 13.254], [5.452, 5.758, 6.835], [8.817, 9.299, 11.567], [3.242, 7.932, 6.044], [4.287, 6.706, 6.229], [5.059, 9.086, 10.447], [4.372, 2.923, 6.238], [5.309, 5.519, 8.442], [2.536, 1.875, 10.67], [9.396, 5.5, 11.033], [4.301, 1.47, 20.0], [7.845, 4.922, 18.339], [2.652, 2.814, 21.959], [4.403, 4.228, 22.445], [4.614, 5.349, 18.698], [9.636, 2.498, 19.836], [4.402, 9.475, 22.458], [6.157, 5.34, 22.164], [6.172, 7.769, 16.601], [9.651, 2.81, 21.963], [0.902, 4.225, 22.445], [2.828, 7.836, 19.883], [2.502, 3.85, 18.162], [2.652, 0.088, 22.162], [9.796, 7.915, 19.948], [4.401, 8.101, 23.93], [0.938, -0.08, 18.519], [7.899, 2.852, 23.917], [4.275, -0.142, 18.63], [4.461, 2.876, 16.02], [9.653, 1.559, 23.547], [2.652, 8.062, 21.975], [4.399, 2.856, 23.916], [0.904, 9.473, 22.458], [9.58, 0.985, 18.31], [5.012, 8.77, 17.626], [7.902, 1.427, 20.134], [0.684, 5.228, 18.688], [7.842, 2.014, 14.152], [7.904, 4.226, 22.448], [0.902, 5.66, 23.976], [8.132, 9.142, 20.236], [4.403, 0.417, 23.975], [6.15, 2.815, 21.961], [6.15, 8.063, 21.975], [0.907, 3.97, 20.292], [7.911, 3.968, 20.233], [0.903, 0.416, 23.976], [0.905, 2.854, 23.915], [0.809, 9.886, 16.355], [2.653, 6.807, 23.554], [4.359, 3.968, 20.23], [7.908, 5.659, 23.978], [9.652, 0.082, 22.167], [6.155, 0.088, 22.164], [2.545, 9.193, 18.35], [9.694, 3.807, 18.28], [3.639, -0.266, 15.243], [9.946, 8.967, 18.219], [9.654, 5.338, 22.16], [9.651, 8.059, 21.973], [4.403, 5.661, 23.974], [6.124, 2.435, 19.869], [7.901, 9.473, 22.46], [6.153, 1.564, 23.545], [6.154, 0.739, 18.447], [2.657, 2.625, 19.862], [6.115, 3.761, 18.337], [0.855, 9.295, 20.303], [2.654, 1.564, 23.544], [4.204, 9.349, 20.309], [2.651, 5.34, 22.16], [1.046, 6.744, 19.947], [4.643, 5.897, 16.053], [7.945, -0.128, 18.723], [7.903, 0.414, 23.98], [9.654, 6.806, 23.554], [0.903, 8.101, 23.93], [6.154, 6.809, 23.556], [4.319, 6.591, 20.098], [7.898, 8.1, 23.931], [2.582, 4.426, 15.521], [2.522, 6.172, 16.257], [10.178, 3.712, 15.326], [2.813, 2.709, 16.605], [2.026, 9.426, 15.079], [4.53, 4.414, 14.906], [8.126, 5.403, 16.342], [10.315, 9.784, 11.151], [9.646, 7.554, 15.451], [9.279, 6.248, 18.965], [0.985, 1.457, 19.9], [10.258, 1.43, 13.579], [6.354, 6.336, 18.194], [0.683, 5.814, 16.682], [6.069, 3.851, 14.008], [2.376, 7.639, 15.253], [6.545, 2.414, 12.863], [8.88, -0.135, 15.233], [2.829, 6.382, 18.059], [0.761, 2.959, 14.046], [9.491, 9.036, 16.31], [9.64, 5.609, 15.466], [5.544, 0.893, 13.812], [7.726, 8.914, 17.158], [2.719, 1.272, 17.927]]}, "run_times": ["melt and quench of 2 cells with the learned potential PET-MAD, 64 runs (168 atoms): 2,744 to 5,994 s each on 4 vCPUs (AMD EPYC, Intel Xeon).", "r²SCAN relaxation, 128 runs (168 atoms): 97 to 1,153 s each on 16 vCPUs (AMD EPYC, Intel Xeon).", "HSE06 single point, 4 runs (168 atoms): 422 to 689 s each on 16 vCPUs (AMD EPYC, Intel Xeon)."]}